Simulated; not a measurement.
{"series": "Responses to fields and strains: ZrO2 with 4 X on cation sites, in a cell of 32 formula units, with the dopants filling adjacent cation planes in turn, normal to the polar phase's c axis, stress-free", "what_changes": "the element X", "about": "These values are gathered from the members' own records, and the series may have further members that aren't given here. A pair of members is compared in the methods that have both. The methods disagree on it if two put it in opposite orders, each by more than any stated margin, and it's otherwise too close to tell if one is within that margin. Signs are counted likewise. A percentage is null where the mean size is within the margin. Agreement between methods doesn't show that they're right.", "quantities": [{"quantity": "the tetragonal phase's mean static permittivity", "methods_and_checks": ["DFT, for one domain at 0 K, from structures that the learned potential PET-MAD proposed. Each functional has its own relaxations. Against measurements, the static permittivity of stress-free cells in r²SCAN+rVV10 had errors of −31 to +145% (8 values) in HfO2 and its alloys and −11 to +27% (6 values) in ZrO2 and its alloys."], "members": [{"member": "Si", "note": "In r²SCAN+rVV10, r²SCAN, PBEsol and HSE06 the tetragonal cell has distorted with the cell's own period, and only 50 to 64% of the Hf and Zr that could have eight bonds keep them. That can halve its permittivity. The other methods are in a less distorted form.", "r²SCAN+rVV10": 30.9, "r²SCAN": 30.7, "PBEsol": 33.4, "LDA": 30.0, "HSE06": 28.9}, {"member": "Ge", "note": "In r²SCAN and HSE06 the tetragonal cell has distorted with the cell's own period, and only 71 to 79% of the Hf and Zr that could have eight bonds keep them. That can halve its permittivity. The other methods are in a less distorted form.", "r²SCAN+rVV10": 34.2, "r²SCAN": 36.6, "PBEsol": 35.2, "LDA": 29.9, "HSE06": 35.1}, {"member": "Ce", "r²SCAN+rVV10": 46.7, "r²SCAN": 54.8, "PBEsol": 48.5, "LDA": 38.5, "HSE06": 51.8}], "agreement": {"margin": 0.4, "all methods": {"on_each_member's_sign": {"agree": 3, "disagree": 0}, "on_each_pair's_order": {"agree": 2, "disagree": 0, "too_close_to_tell": 1}}, "r²SCAN against r²SCAN+rVV10": {"on_each_member's_sign": {"agree": 3, "disagree": 0}, "on_each_pair's_order": {"agree": 3, "disagree": 0}, "mean_difference": 3.43, "mean_absolute_difference_as_percent_of_the_mean_size": 9.6, "mean_absolute_difference_in_changes_between_members_as_percent_of_their_mean_size": 52.5}, "PBEsol against r²SCAN+rVV10": {"on_each_member's_sign": {"agree": 3, "disagree": 0}, "on_each_pair's_order": {"agree": 3, "disagree": 0}, "mean_difference": 1.77, "mean_absolute_difference_as_percent_of_the_mean_size": 4.7, "mean_absolute_difference_in_changes_between_members_as_percent_of_their_mean_size": 9.5}, "LDA against r²SCAN+rVV10": {"on_each_member's_sign": {"agree": 3, "disagree": 0}, "on_each_pair's_order": {"agree": 2, "disagree": 0, "too_close_to_tell": 1}, "mean_difference": -4.47, "mean_absolute_difference_as_percent_of_the_mean_size": 12.0, "mean_absolute_difference_in_changes_between_members_as_percent_of_their_mean_size": 46.2}, "HSE06 against r²SCAN+rVV10": {"on_each_member's_sign": {"agree": 3, "disagree": 0}, "on_each_pair's_order": {"agree": 3, "disagree": 0}, "mean_difference": 1.33, "mean_absolute_difference_as_percent_of_the_mean_size": 7.2, "mean_absolute_difference_in_changes_between_members_as_percent_of_their_mean_size": 44.9}}}, {"quantity": "the monoclinic phase's mean static permittivity", "methods_and_checks": ["DFT, for one domain at 0 K, from structures that the learned potential PET-MAD proposed. Each functional has its own relaxations. Against measurements, the static permittivity of stress-free cells in r²SCAN+rVV10 had errors of −31 to +145% (8 values) in HfO2 and its alloys and −11 to +27% (6 values) in ZrO2 and its alloys."], "members": [{"member": "Si", "note": "In every method the monoclinic cell lies 27 to 32% of the way from the pure phase to the tetragonal phase, so its permittivity can be far from an undistorted one's.", "r²SCAN+rVV10": 19.7, "r²SCAN": 19.9, "PBEsol": 20.3, "LDA": 19.7, "HSE06": 19.2}, {"member": "Ge", "note": "No value in r²SCAN+rVV10. It relaxed to a structure nearer to the tetragonal phase."}, {"member": "Ce", "r²SCAN+rVV10": 21.6, "r²SCAN": 21.9, "PBEsol": 22.3, "LDA": 21.1, "HSE06": 20.9}], "agreement": {"margin": 0.2, "all methods": {"on_each_member's_sign": {"agree": 2, "disagree": 0}, "on_each_pair's_order": {"agree": 1, "disagree": 0}}, "r²SCAN against r²SCAN+rVV10": {"on_each_member's_sign": {"agree": 2, "disagree": 0}, "on_each_pair's_order": {"agree": 1, "disagree": 0}, "mean_difference": 0.25, "mean_absolute_difference_as_percent_of_the_mean_size": 1.2, "mean_absolute_difference_in_changes_between_members_as_percent_of_their_mean_size": 5.3}, "PBEsol against r²SCAN+rVV10": {"on_each_member's_sign": {"agree": 2, "disagree": 0}, "on_each_pair's_order": {"agree": 1, "disagree": 0}, "mean_difference": 0.65, "mean_absolute_difference_as_percent_of_the_mean_size": 3.1, "mean_absolute_difference_in_changes_between_members_as_percent_of_their_mean_size": 5.3}, "LDA against r²SCAN+rVV10": {"on_each_member's_sign": {"agree": 2, "disagree": 0}, "on_each_pair's_order": {"agree": 1, "disagree": 0}, "mean_difference": -0.25, "mean_absolute_difference_as_percent_of_the_mean_size": 1.2, "mean_absolute_difference_in_changes_between_members_as_percent_of_their_mean_size": 26.3}, "HSE06 against r²SCAN+rVV10": {"on_each_member's_sign": {"agree": 2, "disagree": 0}, "on_each_pair's_order": {"agree": 1, "disagree": 0}, "mean_difference": -0.6, "mean_absolute_difference_as_percent_of_the_mean_size": 2.9, "mean_absolute_difference_in_changes_between_members_as_percent_of_their_mean_size": 10.5}}}]}